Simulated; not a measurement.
{"formula": "Ta2Nb3W2", "space_group": "C2/m", "property": "Bader charges", "method": {"name": "r²SCAN, with Bader's analysis of the density", "program": "our DFT code", "known_error": "In our tests on over 100 crystals, our DFT code's and VASP's mean charges of an element differed by 0.01 e in the median, and by about 0.3 e at most, in perchlorates, where our DFT code's match a calculation with all the electrons."}, "notes": ["Sites are numbered by element in the order of the structure's list, and are given only where an element's atoms differ by 0.05 e or more.", "A Bader charge is not an oxidation state: in a salt it's usually smaller, and in an alloy it also counts how the atoms share the space.", "Our own script averages the atoms' charges, and gives any maximum of the density on a bond between two like atoms of a non-metal or metalloid to those atoms.", "Electrons between the atoms, as in an electride, count as an atom's unless the density has a maximum there.", "The values leave out spin–orbit coupling."], "structure": {"cell": {"a": 9.808, "b": 4.579, "c": 5.429, "beta": 95.99}, "sites": [["Ta", "4i", 0.4246, 0, 0.712], ["Nb", "2a", 0, 0, 0], ["Nb", "4i", 0.2838, 0, 0.1541], ["W", "4i", 0.1389, 0, 0.572]], "relaxed_in": "r²SCAN", "starting_structure": "a calculated one from the Alexandria database"}, "values": {"mean_charges_e": {"Ta": 0.27, "Nb": 0.34, "W": -0.78}, "charges_of_unlike_sites_e": {"Nb1": 0.24, "Nb2": 0.39}, "mean_basin_volumes_Å3": {"Ta": 16.9, "Nb": 16.0, "W": 19.8}}, "ground_state": {"method": "r²SCAN", "program": "our DFT code", "energy_above_hull_meV_per_atom": 24, "magnetic_order": "none"}, "run_times": {"this_property": ["Our DFT code, r²SCAN single point with Bader charges (7 atoms, 750 k-points): 14 s on 16 vCPUs (AMD EPYC)."]}}